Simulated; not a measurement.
{"fragment": "CHCOH", "formula": "C2H2O", "face": "RuAl(110)", "about": "Part of a network of reactions for the thermal atomic layer deposition of RuAl on itself. The slab was cut from the crystal at rev-vdW-DF2's lattice (a = 2.993 Å), and is 6.3 Å thick, with its lowest 50% of atoms held and Al and Ru outermost. In rev-vdW-DF2 its surface energy is 42% above that of the lowest face that was tried, (100), at chemical potentials midway between those of the film's equilibria with its two neighbouring solids. In rev-vdW-DF2's tests of this slab with Cl, CO and an adatom, a finer k-mesh than the energies' moved an energy of adsorption by up to 0.007 eV (0.4%), a wider cell (where the site was the same) by 0.01 eV (0.6%), and more held layers by 0.05 eV (2.7%), where the percentages are of those energies' mean size. The clean slab has no moment in rev-vdW-DF2, but r²SCAN+rVV10 has a magnetic state that is 1 meV an atom lower, which isn't used.", "method": "Plane-wave PAW DFT. rev-vdW-DF2 made the structures and vibrations, from starts that learned potentials proposed, and r²SCAN+rVV10, optB88-vdW and RPBE are single points on those structures. optB88-vdW is close kin to rev-vdW-DF2, so their agreement shows little, and RPBE has no dispersion, so it binds large fragments too weakly. A star marks what is adsorbed. Each fragment is alone in its cell on a clean face, where a film that grows is crowded and rough. Energies are electronic, with no zero-point energy unless they say so. The slab is Al32Ru32, with its lowest 32 atoms held, in a cell of 1.01 nm² by 22.5 Å, with a dipole correction. Its k-mesh is 2×2 shifted for structures and 3×3 for energies, which are extrapolated from a Gaussian smearing of 0.2 eV. Each energy had a search for lower electronic states. rev-vdW-DF2's also tested for a magnet, and the other methods have spin only where it found one. Free molecules and solids were relaxed in rev-vdW-DF2 too, in cells and meshes of their own, and each method has one cutoff for them and the slab. Atoms count as bonded within 1.22 times the sum of their covalent radii plus 0.1 Å, and hollows of different stacking aren't told apart. Wavenumbers are with the slab held still, so by the reduced mass the stretch of a bond to one of its atoms is too low, by up to about half where that atom is much the lighter.", "search": "The learned potential PET-MAD relaxed 112 starts, which were made by docking it at random sites. It then tried 64 changes to the lowest. Another learned potential relaxed 144 more starts. DFT relaxed 5 of the proposed structures.", "known_errors": ["Against 9 binding energies of H, O and small molecules on Ru, Rh and Ir, derived from measurements, the mean absolute error was 0.33 eV (29% of the mean size) in rev-vdW-DF2, 0.49 (43%) in r²SCAN+rVV10, 0.33 (29%) in optB88-vdW and 0.29 (25%) in RPBE. In rev-vdW-DF2, all of them were too strong. RPBE's error is mostly that of NH₃ and two alkanes, which it binds too weakly or not at all. In rev-vdW-DF2, 7 differences between them of over 0.2 eV (0.61 on average) were 25% off, and 100% had the right sign. So rev-vdW-DF2 missed our pass mark (0.2 eV and 25%, with differences under 50% off and 85% right in sign). Trends between faces are barely tested. No measured case had a halogen, a precursor or a large ligand, or was on Mo or a compound.", "A random 75 early fragments were searched again, about three times as hard and from another seed. In rev-vdW-DF2 that found a state over 0.1 eV lower (3% of a mean formation energy) in 6 of them, by at most 0.8 eV. The larger ones among them had had about 50 to 65 starts on PET-MAD, where later ones have 112."], "first_starts_that_became_something_else_on_PET-MAD": {"CHCO* + H*": 1}, "adsorption_energy_eV": {"reaction": "CHCOH(g) → CHCOH*", "rev-vdW-DF2": -3.42, "r²SCAN+rVV10": -3.74, "optB88-vdW": -3.29, "RPBE": -2.57, "range": "1.17 eV, 36% of their mean size (0.45 eV without RPBE)", "signs": "agree"}, "formation_energy_eV": {"reaction": "2 CH4(g) + H2O(g) → CHCOH* + 4 H2(g)", "rev-vdW-DF2": 2.08, "r²SCAN+rVV10": 2.25, "optB88-vdW": 2.14, "RPBE": 3.07, "range": "0.99 eV, 42% of their mean size (0.17 eV without RPBE)", "signs": "agree"}, "desorption": {"about": "Whole, by detailed balance with an ideal gas, assuming that every collision sticks with no barrier, on 15 sites a nm². It may react sooner. The adsorbate's atoms vibrate harmonically on a rigid slab, with imaginary modes and those under 50 cm⁻¹ raised to that, which understates the entropy of what is loosely bound.", "°C": [200, 300, 400], "rev-vdW-DF2_zero_point_change_on_adsorbing_eV": 0.08, "free_energy_of_adsorption_at_10_Pa_eV": {"rev-vdW-DF2": [-2.04, -1.76, -1.48], "r²SCAN+rVV10": [-2.35, -2.07, -1.79], "optB88-vdW": [-1.91, -1.63, -1.35], "RPBE": [-1.19, -0.91, -0.63]}, "log10_rate_constant_per_s": {"rev-vdW-DF2": [-17.6, -11.4, -7.0], "r²SCAN+rVV10": [-21.0, -14.2, -9.4], "optB88-vdW": [-16.2, -10.2, -6.1], "RPBE": [-8.6, -3.9, -0.7], "range": [12.4, 10.3, 8.7], "range_without_RPBE": [4.8, 4.0, 3.3]}}, "in_rev-vdW-DF2": {"bonded": "C to 1 Al and 2 Ru (×2)", "bonds_to_the_slab_Å": {"C1–Al(s)": [2.09], "C1–Ru(s)": [2.16, 2.16], "C3–Al(s)": [2.15], "C3–Ru(s)": [2.19, 2.2]}, "own_bonds_Å": {"C1–H2": 1.1, "C1–C3": 1.4, "C3–O4": 1.38, "O4–H5": 0.98}, "bader_charge_e": -1.19, "bader_charges_e": {"C1": -0.71, "H2": 0.09, "C3": -0.07, "O4": -1.04, "H5": 0.55}, "work_function_eV": {"clean": 4.91, "with_it": 4.86}, "d_band_centre_of_the_bonded_atoms_when_clean_eV": -0.83, "largest_move_of_a_slab_atom_Å": 0.13, "wavenumbers_cm-1": "118 166 265 324 374 387 465 590 773 948 1046 1213 1368 3003 3526", "poses_and_their_eV_above_it_on_the_structures_mesh": [["C to 1 Al and 2 Ru (×2)", 0.0], ["C to 1 Al and 2 Ru (×2)", 0.12], ["C to 2 Al and 1 Ru (×2)", 0.16], ["C to 1 Al and 1 Ru (×2)", 0.47], ["C to 2 Al and 1 Ru; C to 1 Al and 2 Ru", 0.49]], "structure_Å": "C1 0.00 0.00 1.44; H2 -0.48 0.34 2.36; C3 1.14 -0.81 1.50; O4 1.65 -1.18 2.73; H5 2.43 -1.74 2.61; Al(s) -1.20 0.85 -0.04; Ru(s) -0.31 -1.66 0.09; Ru(s) 1.47 0.85 0.10; Al(s) 2.34 -1.66 -0.07"}, "run_times": ["a search for a fragment's poses with the learned potential PET-MAD (69 atoms): 364 s on 16 vCPUs (AMD EPYC).", "relaxations with a learned potential, and not DFT (69 atoms): 20 s on one shared H100.", "rev-vdW-DF2 relaxation of a slab, 6 runs (64 to 69 atoms): 22 to 139 s each on 16 vCPUs (AMD EPYC, Intel Xeon).", "rev-vdW-DF2 single point on a slab, with a search for lower electronic states, 3 runs (64 to 69 atoms): 40 to 566 s each on 16 vCPUs (Intel Xeon).", "r²SCAN+rVV10 single point on a slab, with a search for lower electronic states, 2 runs (64 to 69 atoms): 60 to 200 s each on 16 vCPUs (AMD EPYC, Intel Xeon).", "optB88-vdW single point on a slab, with a search for lower electronic states, 2 runs (64 to 69 atoms): 37 to 61 s each on 16 vCPUs (AMD EPYC, Intel Xeon).", "RPBE single point on a slab, with a search for lower electronic states, 2 runs (64 to 69 atoms): 22 to 29 s each on 16 vCPUs (AMD EPYC, Intel Xeon).", "rev-vdW-DF2 force constants of an adsorbate by finite differences in the DFT code (69 atoms): 677 s on 16 vCPUs (Intel Xeon)."]}